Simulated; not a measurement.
{"formula": "MnPSe3", "space_group": "R-3", "property": "the band gap in LAK, TASK, mTASK or HLE17, semilocal stand-ins for a hybrid", "method": {"name": "a meta-GGA made for gaps, starting from the crystal as relaxed in r²SCAN+rVV10", "program": "VASP 6.6.1", "settings": {"functional": "LAK"}, "run_in": "LAK", "in_general": "Each meta-GGA is self-consistent on the ground state's structure and magnetic order, without spin–orbit coupling. Against measured gaps, our mean signed errors for s–p semiconductors and for insulators over 4.5 eV were: TASK +0.1 and −0.5 eV, mTASK +0.4 and +0.5, LAK −0.2 and −2.4, HLE17 −0.3 and −1.7, and r²SCAN −0.6 and −2.5. All were low for oxides with empty d shells, and TASK averaged −0.7 in oxides and fluorides. VASP gives the levels, and our own scripts find the band edges. Any check in GPAW calls Libxc through a wrapper of our own for LAK and HLE17, and makes some of its PAW files afresh."}, "structure": {"cell": {"a": 6.354, "c": 20.072}, "sites": [["Mn", "6c", 0, 0, 0.1675], ["P", "6c", 0, 0, 0.4446], ["Se", "18f", -0.0009, 0.3351, 0.2512]], "relaxed_in": "r²SCAN+rVV10", "starting_structure": "a calculated one from the Materials Project"}, "values": {"band_gap_in_LAK_in_eV": 1.81, "excess_of_the_least_direct_gap_over_the_band_gap_in_LAK_in_eV": 0.05}, "notes_on_the_results": {"notes": ["Band gap in LAK, by VASP, on the structure and in the magnetic order that r²SCAN+rVV10 gave: 1.81 eV, indirect, from a point near k = (0.31, −0.16, 0.21) to a point near k = (0.33, 0.33, 0.1). The least direct gap is 1.86 eV, at a point near k = (0.35, 0.33, 0.39). Here k is in the reciprocal axes of the conventional cell.", "Band gap in r²SCAN+rVV10 itself, by our DFT code in the ground state: 1.58 eV, indirect, from a point near k = (0.31, −0.16, 0.21) to a point near k = (0.33, 0.33, 0.1).", "Moments within atomic spheres in LAK: Mn 4.40 μB (r²SCAN+rVV10 has 4.38)."]}, "run_times": {"this_calculation": ["VASP, LAK ground state and band-edge search, including its r²SCAN start (10 atoms, 50 k-points, spin-polarised): 13 min on 16 vCPUs (AMD EPYC)."]}}